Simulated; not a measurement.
{"formula": "YP3O9", "space_group": "C222_1", "property": "lattice thermal conductivity", "of": {"temperature_K": 600}, "method": {"name": "the phonons' Boltzmann equation with three-phonon, four-phonon and isotope scattering, and wave-like tunnelling between branches, on forces from r²SCAN", "program": "The DFT code, phono3py 4.13 and FourPhonon 1.3, with our own scripts for the force constants", "known_error": "In our tests near 300 K, some in PBEsol, crystals that were too anharmonic for this method or had imaginary modes came out at 0.3 to 4 times the measured value."}, "notes": ["The crystal is taken as perfectly ordered, and any mixing of its elements on one kind of site, as in a solid solution, would usually lower the conductivity, and greatly if their masses differ widely.", "An element's sites are numbered in the order in which the structure lists them.", "Wavevectors q are in the reciprocal axes of the conventional cell. After ≡ comes the shortest equivalent one.", "The remaining notes are on the crystal's structure and ground state.", "The gap in r²SCAN is typically 20 to 30% too narrow, by our tests."], "caution": "Some of these results are doubtful; see the notes after them.", "values": {"conductivity_W_per_m_K": null}, "structure": {"cell": {"a": 8.402, "b": 10.953, "c": 7.153}, "sites": [["Y", "4a", 0.1237, 0, 0], ["P", "4a", 0.7495, 0, 0], ["P", "8c", 0.0136, 0.3229, 0.457], ["O", "4b", 0, 0.3748, 0.25], ["O", "8c", 0.0163, 0.19, 0.0358], ["O", "8c", 0.1368, 0.3896, 0.9502], ["O", "8c", 0.1516, 0.0213, 0.6723], ["O", "8c", 0.1623, 0.3726, 0.5385]], "relaxed_in": "r²SCAN", "starting_structure": "a calculated one from the Alexandria database"}, "ground_state": {"method": "r²SCAN", "program": "dft", "energy_above_hull_meV_per_atom": 11, "magnetic_order": "none"}, "notes_on_the_results": {"notes": ["The conductivity isn't settled, since the calculation gives its phonons a mean width of 11.0% of their frequencies, which is too wide for the method, whose limit is 8%. That width may be the method's error, since the crystal has stiff bonds, with phonons up to 1373 cm⁻¹, and where such bonds swing, as in a molecular ion, this method can overstate four-phonon scattering. Without four-phonon scattering, whose calculated rates are unsure once they are so high, the mean width would be 3.9%. The fitted force constants give no imaginary phonon.", "The solution itself came to 1.06 W/(m K), as a mean over directions. That and the figures below may be far off, and count as no values. In our tests, crystals that were too anharmonic mostly came out at 0.4 to 0.9 times their measured conductivities, but CuI at 4 times. The force constants were fitted to the forces in 70 randomly displaced supercells, with Born charges found by perturbation theory with r²SCAN.", "By direction, the solution came to 1.03 W/(m K) along a, 1.15 along b and 1.00 along c.", "The heat capacity is 2.76 MJ/(m³ K). In displacements as large as classical thermal motion's, the cubic forces are 19% of the harmonic ones. The strongest bonds set that figure, which says little of a loosely held atom. Over all the modes, most of which carry little heat, the phonons' widths are on average 11.0% of their frequencies, and would be 3.9% without four-phonon scattering. Four-phonon collisions make 48% of the scattering of those that carry the heat.", "Half of the heat is carried by phonons below 106 cm⁻¹, and nine tenths below 760, in a spectrum that reaches 1373 and whose widest gap runs from 817 to 952. Half is carried by free paths of over 0.61 nm, in modes that hold 3.6% of the heat capacity. Half is carried by phonons that are faster than 2.0 km/s, and half by those that live longer than 0.40 ps. These medians follow whichever modes still carry the heat, so more scattering can raise them.", "By frequency, in steps of 200 cm⁻¹ from zero, the shares of the heat are 65, 13, 9, 5, 1 and 4%, with 3% above 1200. By branch, counted from the lowest at each wavevector, the first 6 carry 13, 17, 10, 4, 2 and 2%, and the other 72 together 53%.", "These are the 8 modes with the largest shares of the heat on this mesh of 210 wavevectors, each with its number of equivalent wavevectors, its frequency, speed and lifetime, and their joint share: branch 3 at q = (0, 0, 1/7), ×2, 44 cm⁻¹, 6.0 km/s, 3.4 ps, 5.7%; branch 2 at q = (0, 1/3, 1/7), ×4, 48 cm⁻¹, 4.5 km/s, 1.5 ps, 3.7%; branch 2 at q = (0, 1/3, 0), ×2, 39 cm⁻¹, 4.0 km/s, 2.6 ps, 3.5%; branch 1 at q = (0, 0, 1/7), ×2, 17 cm⁻¹, 2.9 km/s, 7.6 ps, 3.1%; branch 1 at q = (0, 1/3, 0), ×2, 25 cm⁻¹, 2.3 km/s, 6.6 ps, 2.9%; branch 3 at q = (0, 1/3, 0), ×2, 69 cm⁻¹, 5.2 km/s, 0.98 ps, 2.2%; branch 2 at q = (1/5, 1/3, 0), ×4, 46 cm⁻¹, 3.1 km/s, 1.4 ps, 1.6%; branch 2 at q = (1/5, 1/3, 1/7), ×8, 54 cm⁻¹, 3.7 km/s, 0.57 ps, 1.6%. The modes nearest Γ also stand for the longer waves that the mesh misses, so their shares, and those of the lowest frequencies, depend on the mesh. The four-phonon rates are sampled at random, so the lifetime and share of a mode that is scattered mostly that way can be far off.", "It would be 63% higher without four-phonon scattering, the same with one isotope of each element, and the same by relaxation times, which treat every collision as resisting the flow. Tunnelling between modes gives 68% of it, or 0.72 W/(m K), which is left out of the shares of the heat above. Our own correction for the longest sound waves, which phono3py's mesh samples poorly, gives 4% of the conductivity. In grains of 100 nm, whose walls scatter every phonon, it is 1.05 W/(m K), or 99% as much. That includes 0.72 W/(m K) of tunnelling, which was calculated again with the walls' scattering added to the modes' widths. Of the heat in those grains, tunnelling aside, half is carried below 116 cm⁻¹ and nine tenths below 774, and the lowest three branches carry 37%. With tunnelling, the conductivity within such a grain is 1.02 W/(m K) along a, 1.14 along b and 0.98 along c. Tunnelling isn't calculated again for the mean values without four-phonon scattering and with one isotope of each element, but is held at 0.72 W/(m K).", "By the fitted force constants, the lowest optical mode at Γ is 56 cm⁻¹, moving the atoms mostly along b, with 56% of its kinetic energy on O (15% on O2 and 15% on O3), 26% on P (14% on P2 and 12% on P1) and 18% on Y; and the lowest mode of the waves that double the cell, at the zone-boundary point q = (1, 0, 0) ≡ (0, 1, 0), is 51 cm⁻¹, moving the atoms mostly along c, with 49% of its kinetic energy on O (15% on O5 and 12% on O3), 31% on P (25% on P2) and 20% on Y. A mode can be low because its atoms are heavy, so these shares needn't show which atom is held most loosely.", "At 600 K its phonons are strongly damped. Heat then also shifts their frequencies, which is left out, and can change the value by a third or more. The widths and the four-phonon share may be too high, and the conductivity too low, since the crystal has stiff bonds, with phonons up to 1373 cm⁻¹, and where such bonds swing, as in a molecular ion, this method can overstate four-phonon scattering.", "A separate calculation of its harmonic spectrum, by frozen waves, found no imaginary mode at its own wavevectors.", "The remaining notes are on the crystal's structure and ground state.", "The crystal lies 11 meV per atom above another structure of this formula, a measured one (COD 1533452) in space group P2_1/m."]}, "run_times": {"this_property": ["Drawing of randomly displaced supercells: 3 s on 4 vCPUs (AMD EPYC).", "r²SCAN single point, 74 runs: from 5 s (78 atoms, 4 k-points) to 51 s (130 atoms, 4 k-points) on 16 vCPUs, summing to 23 min.", "r²SCAN DFPT permittivity and Born charges with their ground state (26 atoms, 32 k-points, further k-points of its own for the field's response): 11 s on 16 vCPUs (AMD EPYC).", "phono3py and FourPhonon, phonon Boltzmann transport with three-phonon scattering and randomly sampled four-phonon processes, after a fit of force constants to given forces (26 atoms, 210 three-phonon q-points): 6.2 min on 16 vCPUs (AMD EPYC).", "Together these used 7.8 vCPU-hours."]}}